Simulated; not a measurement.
{"formula": "TiCo4Zn3", "space_group": "I4/mmm", "property": "electric field gradients and quadrupole couplings", "method": {"name": "r²SCAN", "program": "dft", "known_error": "In our tests on 74 crystals, none a known magnet or with a U, 83 quadrupole couplings lay typically 10% from the measured ones, but small ones can be far off, and in four salts with nearly degenerate d orbitals Fe's Mössbauer splittings were mostly 1.6 to 3 times too large."}, "notes": ["The gradients are for atoms at rest. Vzz is the tensor's principal value of largest size. A coupling is the size of eQVzz/h, for the isotope's tabulated quadrupole moment Q (Stone, IAEA, INDC(NDS)-0833, 2021). A site's number counts its element's sites in the structure's order.", "The gradients are those of the magnetic state, whose order, uneven filling of the orbitals or slight distortion can give a site a gradient or an asymmetry that the structure's symmetry forbids. Where it makes a site's atoms differ, the largest is given. An NQR line leaves out the hyperfine field of that order, which would split it.", "The remaining notes are on the crystal's structure and ground state.", "r²SCAN puts the magnetic metals Cr, Fe and Co too low in energy beside many of their compounds, so one that has been made can seem unstable, most of all where that element is among its competing phases.", "r²SCAN can give a metal moments that are too large, or that the real one lacks, and can choose the wrong order."], "caution": "Some of these results are doubtful; see the notes after them.", "values": {"sites": {"Ti": {"Vzz_1e21_V_per_m2": -0.42, "asymmetry": 0.56, "isotope": "49Ti", "quadrupole_coupling_size_MHz": 2.53, "highest_NQR_line_MHz": 0.524}, "Co": {"Vzz_1e21_V_per_m2": -1.92, "asymmetry": 0.94, "Vzz_axis": "at right angles to c", "isotope": "59Co", "quadrupole_coupling_size_MHz": 19.5, "highest_NQR_line_MHz": 3.78}, "Zn1": {"Vzz_1e21_V_per_m2": 1.3, "asymmetry": 0.45, "isotope": "67Zn", "quadrupole_coupling_size_MHz": 3.83, "highest_NQR_line_MHz": 1.11}, "Zn2": {"Vzz_1e21_V_per_m2": 0.71, "asymmetry": 0.63, "isotope": "67Zn", "quadrupole_coupling_size_MHz": 2.1, "highest_NQR_line_MHz": 0.591}}}, "structure": {"cell": {"a": 4.116, "c": 11.433}, "sites": [["Ti", "2a", 0, 0, 0], ["Co", "8g", 0, 0.5, 0.1268], ["Zn", "2b", 0, 0, 0.5], ["Zn", "4e", 0, 0, 0.2518]], "relaxed_in": "r²SCAN", "starting_structure": "a calculated one from the Alexandria database"}, "ground_state": {"method": "r²SCAN", "program": "dft", "energy_above_hull_meV_per_atom": 82, "magnetic_order": "antiferromagnetic"}, "notes_on_the_results": {"notes": ["By Löwdin's projections, Co's d orbitals hold 7.98 electrons, and dxy + dx²−y² − (dxz + dyz)/2 − dz² is −0.09, with z along the axis of Vzz. These counts move charge from anions to cations, so they compare only between sites with like neighbours, and to about 0.03 electron. A positive imbalance makes Vzz more positive, but uneven p orbitals, which aren't counted, often outweigh it.", "At Ti, Zn1 and Zn2, a coarser mesh of k-points may change the gradient by up to a quarter, or by 0.04 × 10²¹ V/m² where it is small.", "Where the asymmetry is near 1, Vzz's sign and axis say little.", "The remaining notes are on the crystal's structure and ground state.", "In its magnetic order, a distortion strains the crystal by up to 2.1%, which is averaged out in the structure that is given."]}, "run_times": {"this_property": ["r²SCAN single point with electric field gradients, 2 runs (16 atoms, spin-polarised): 91 s (560 k-points) and 4.3 min (1,152 k-points) on 16 vCPUs (Intel Xeon).", "r²SCAN single point (16 atoms, 432 k-points, spin-polarised): 9.0 min on 16 vCPUs (Intel Xeon).", "Together these used 4.0 vCPU-hours."]}}